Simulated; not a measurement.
{"formula": "Hf2Ni2Cu", "space_group": "Immm", "property": "plasma frequency and Fermi velocity", "method": {"name": "r²SCAN", "program": "The DFT code and BoltzTraP2 26.3.1", "known_error": "In our tests on 28 metals, its plasma frequencies missed the measured ones by 13% in the median and were mostly too high, most of all in the magnets Fe and FeSn, at 1.7 and 2.6 times the measured."}, "notes": ["BoltzTraP2 interpolated the bands from 497 irreducible k-points. The sums over the Fermi surface are at 300 K, without spin–orbit coupling. The plasma frequency is Drude's, unscreened. All electrons are taken to have one mean free path λ, which isn't calculated. Correlations that make electrons heavier are left out."], "values": {"plasma_frequency_eV": 4.25, "rms_fermi_velocity_1e5_m_per_s": 3.94, "resistivity_times_mean_free_path_1e-16_ohm_m2": 11.7, "lowest_plasma_frequency_eV": 2.79, "highest_plasma_frequency_eV": 5.75, "resistivity_times_mean_free_path_along_best_axis_1e-16_ohm_m2": 6.73, "resistivity_times_mean_free_path_along_worst_axis_1e-16_ohm_m2": 22.1}, "structure": {"cell": {"a": 3.982, "b": 5.076, "c": 7.448}, "sites": [["Hf", "4i", 0, 0, 0.2978], ["Ni", "4g", 0, 0.2693, 0], ["Cu", "2b", 0, 0.5, 0.5]], "relaxed_in": "r²SCAN", "starting_structure": "a calculated one from the Alexandria database"}, "ground_state": {"method": "r²SCAN", "program": "dft", "energy_above_hull_meV_per_atom": 54, "magnetic_order": "none"}, "notes_on_the_results": {"notes": ["The plasma frequency is 5.75 eV along a, 3.64 along c and 2.79 along b, with a root mean square of 4.25. On their own k-mesh, these sums have 0.67 states per eV and atom at the Fermi level.", "The resistivity times λ is 6.73 × 10⁻¹⁶ Ω m² along a, 15.8 along c and 22.1 along b, with a harmonic mean of 11.7."]}, "run_times": {"this_property": ["r²SCAN single point with band energies, 3 runs (5 atoms, 576 k-points): from 19 s (bands at 188 k-points) to 27 s (bands at 497 k-points) on 4 vCPUs (AMD EPYC), summing to 69 s.", "BoltzTraP2, band interpolation and Boltzmann transport, 2 runs (5 atoms): 5 s (3 bands, 188 irreducible k-points) and 6 s (4 bands, 497 irreducible k-points) on 4 vCPUs (AMD EPYC).", "Together these used 5.3 vCPU-minutes."]}}